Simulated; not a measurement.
{"formula": "NbV2B", "space_group": "Cmcm", "property": "plasma frequency and Fermi velocity", "method": {"name": "r²SCAN", "program": "The DFT code and BoltzTraP2 26.3.1", "known_error": "In our tests on 28 metals, its plasma frequencies missed the measured ones by 13% in the median and were mostly too high, most of all in the magnets Fe and FeSn, at 1.7 and 2.6 times the measured."}, "notes": ["BoltzTraP2 interpolated the bands from 344 irreducible k-points. The sums over the Fermi surface are at 300 K, without spin–orbit coupling. The plasma frequency is Drude's, unscreened. All electrons are taken to have one mean free path λ, which isn't calculated. Correlations that make electrons heavier are left out."], "values": {"plasma_frequency_eV": 3.52, "rms_fermi_velocity_1e5_m_per_s": 2.96, "resistivity_times_mean_free_path_1e-16_ohm_m2": 12.7, "lowest_plasma_frequency_eV": 2.6, "highest_plasma_frequency_eV": 4.08, "resistivity_times_mean_free_path_along_best_axis_1e-16_ohm_m2": 9.41, "resistivity_times_mean_free_path_along_worst_axis_1e-16_ohm_m2": 23.0}, "structure": {"cell": {"a": 3.183, "b": 8.94, "c": 7.033}, "sites": [["Nb", "4c", 0, 0.048, 0.25], ["V", "8f", 0, 0.3475, 0.0548], ["B", "4c", 0, 0.7613, 0.25]], "relaxed_in": "r²SCAN", "starting_structure": "a calculated one from the Alexandria database"}, "ground_state": {"method": "r²SCAN", "program": "dft", "energy_above_hull_meV_per_atom": 63, "magnetic_order": "none"}, "notes_on_the_results": {"notes": ["The plasma frequency is 4.08 eV along a, 3.72 along c and 2.60 along b, with a root mean square of 3.52. On their own k-mesh, these sums have 0.68 states per eV and atom at the Fermi level.", "The resistivity times λ is 9.41 × 10⁻¹⁶ Ω m² along a, 11.6 along c and 23.0 along b, with a harmonic mean of 12.7."]}, "run_times": {"this_property": ["r²SCAN single point with band energies (8 atoms, 432 k-points, bands at 144 k-points): 15 s on 4 vCPUs (AMD EPYC).", "r²SCAN single point with band energies, 2 runs (8 atoms, 432 k-points): 7 s (bands at 344 k-points) and 8 s (bands at 320 k-points) on 16 vCPUs (AMD EPYC).", "BoltzTraP2, band interpolation and Boltzmann transport, 2 runs (8 atoms, 6 bands): 4 s (144 irreducible k-points) and 4 s (344 irreducible k-points) on 4 vCPUs (AMD EPYC).", "Together these used 5.5 vCPU-minutes."]}}